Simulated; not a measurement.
{"formula": "SrTe", "space_group": "Fm-3m", "property": "relaxed structure and ground state", "method": {"name": "r²SCANh", "program": "dft", "in_general": "The crystal is relaxed with density functional theory in a plane-wave PAW code, using r²SCANh, a hybrid of r²SCAN with a tenth of exact exchange, with spin. DFT starts from a learned potential's guess (PET-MAD or PET-OMat) where that lies near the starting structure, and from the starting structure too where the guess goes far. A few collinear magnetic orders are tried wherever a moment survives, and the relaxation keeps the starting symmetry unless such an order lowers it. All this is at 0 K, for perfectly ordered crystals, without zero-point energy, spin–orbit coupling, a Hubbard U or long-range dispersion forces. Here r²SCAN relaxes each crystal first and searches its magnetic orders. r²SCANh then relaxes it again on a coarser k-mesh, and its energy is corrected to the usual mesh by the change that r²SCAN shows between the two. That leaves an error of about 2 meV per atom in an insulator, and up to 20 in a metal. Where both functionals give a crystal no moments and a gap of over 0.15 eV, and r²SCAN shows that the coarser mesh displaces its structure, that is corrected in the same way.", "caveats": ["Spin–orbit coupling, which is left out, may narrow this gap. In our tests on 257 tellurides, pooled over methods from PBE and r²SCAN to hybrids and G₀W₀, it took 0.2 eV off the gap in the median, and up to 0.6."]}, "values": {"volume_Å3_per_atom": 37.7, "density_g_per_cm3": 4.74, "formation_energy_eV_per_atom": -2.091, "band_gap_eV": 2.66, "least_direct_gap_eV": 3.43, "magnetic_order": "none"}, "structure": {"cell": {"a": 6.706}, "sites": [["Sr", "4a", 0, 0, 0], ["Te", "4b", 0.5, 0.5, 0.5]], "relaxed_in": "r²SCANh", "starting_structure": "a calculated one from the Materials Project", "before_relaxation": {"space_group": "Fm-3m", "cell": {"a": 6.712}, "sites": [["Sr", "4a", 0, 0, 0], ["Te", "4b", 0.5, 0.5, 0.5]]}}, "notes_on_the_results": {"notes": ["Relaxed SrTe: space group Fm-3m, 2 atoms in the primitive cell, 37.70 Å³ per atom, 4.74 g/cm³", "Neighbours: Sr has 6 Te at 3.35 Å [SrTe₆ octahedron]. Te has 6 Sr at 3.35 Å.", "Formation energy: −2.091 eV per atom, from fcc Sr (space group Fm-3m, ferromagnetic in the lowest state that our search found in r²SCANh, unlike the real metal; the moments lower it by about 15 meV per atom) and trigonal Te (space group P3_121).", "Magnetism: no moments.", "r²SCAN had relaxed the crystal to 37.70 Å³ per atom.", "Band gap (r²SCANh): 2.66 eV, indirect, from Γ to X. The least direct gap is 3.43 eV, at X. Spin–orbit coupling, which is left out, may narrow this gap. In our tests on 257 tellurides, pooled over methods from PBE and r²SCAN to hybrids and G₀W₀, it took 0.2 eV off the gap in the median, and up to 0.6. On this structure r²SCAN's gap is 2.17 eV, and its least direct gap is 2.91 eV."]}, "run_times": {"this_calculation": ["r²SCAN single point, 3 runs (2 atoms): from 1 s (4×4×4 k-mesh) to 3 s (5×5×5 k-mesh, spin-polarised) on 4 vCPUs, summing to 6 s.", "r²SCAN relaxation, 2 runs (2 atoms): 4 s (5×5×5 k-mesh, 4 steps) and 5 s (8×8×8 k-mesh, 3 steps) on 4 vCPUs.", "r²SCANh relaxation (2 atoms, 4×4×4 k-mesh, 2 steps): 16 s on 16 vCPUs (Intel Xeon).", "r²SCAN single point with band energies, 3 runs (2 atoms, 5×5×5 k-mesh): from 1 s (bands at 12 k-points) to 4 s (bands at 47 k-points) on 4 vCPUs, summing to 8 s.", "r²SCANh single point with band energies (2 atoms, 5×5×5 k-mesh, bands at 1 k-point): 4 s on 16 vCPUs (AMD EPYC).", "Together these used 6.9 vCPU-minutes."]}}